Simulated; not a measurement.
{"material": "amorphous Zn₀.₉Ga₀.₁O₀.₇₆N₀.₁₉ on GaN", "family": "amorphous insulators on GaN and silicon carbide", "design": {"channel": "GaN", "host": "Zn", "guest": "Ga", "share": 0.1, "nitrogen": 0.2}, "what": "one periodic stack of amorphous Zn₀.₉Ga₀.₁O₀.₇₆N₀.₁₉ and GaN(0001), with two interfaces", "formula": "Ga128Zn70H18N136O67", "method": "Quenched from the melt with the learned potential PET-MAD, and partly relaxed in r²SCAN with the channel's inner planes held. The barriers use this stack's line-up, HSE06 edges for the channel, and dielectric-dependent PBE0 edges for the vibrating glass. The channel is two mirrored halves, whose backs are capped with hydrogen and face each other across a gap.", "check_against_measurements": {"summary": "Barriers for holes were compared with 18 photoemission values from three groups, mostly of simple oxides on GaN. A change of insulator within one group's values was 0.63 eV off, against 1.03 eV for predicting no change, but among the metal oxides alone it was hardly better than predicting no change. Barriers for electrons failed the same check (1.6 eV off, no better than no change), and oxynitrides, the interface's own dipole and the other properties are unchecked.", "properties": {"barrier for holes": {"bar": "missed, with an error in a change of 0.63 eV, where 0.5 was allowed and predicting no change gives 1.03", "least_change_taken_as_resolved": "0.65 eV"}}, "failed": {"barrier for electrons": "an error in a change of 1.63 eV, against a bar of 0.50 and 1.60 for predicting no change"}}, "known_limit": "Against 12 measured cases on GaN and SiC, ten of this method's conduction edges were within about 0.8 eV, as often high as low. MgO's was about 3 eV too low, and that of an oxide of Al and Ti 1.5 eV too high. So a change in the barrier for electrons between insulators was no better than predicting none.", "caveats": ["By our own rule, a cell is partly crystallised if its cations' strongest Bragg peak is over half a perfect crystal's. Glassy ones have 0.15 to 0.4 of it, and some lie between.", "The hybrid's gaps of these glasses can miss those of real films by about 2 eV either way. Silica's is 9.9 eV against a measured 8.9 (Afanas'ev and Stesmans, 2000), and MgO's barriers on GaN are 2.3 eV for holes and 0.1 for electrons, against a measured 1.2 and 2.8 (Supardan and colleagues, 2019)."], "against_photoemission": "This very pair wasn't compared. In the check's ZnO on GaN, the barrier for holes is 0.71 eV below one group's measured value. Nitrogen moves the valence edge, and this design may miss by another amount.", "quench_ps": 15.0, "partly_crystallised": false, "strongest_bragg_peak_of_the_cations": 0.239, "barriers_ev": {"electrons": -0.79, "holes": -0.12}, "r2scan_gap_at_one_k_point_ev": 1.318, "largest_force_left_ev_angstrom": 0.145, "structure_from_learned_potential": {"lattice_angstrom": [[9.567, 5.524, 0.0], [-9.567, 5.524, 0.0], [0.0, 0.0, 50.022]], "sites_fractional": [["Ga", 0.9963, 0.4977, 0.5609], ["Ga", 0.1632, 0.8292, 0.5595], ["Ga", 0.0009, 0.9994, 0.5594], ["Ga", 0.1639, 0.3298, 0.5613], ["Ga", 0.3296, 0.6611, 0.5606], ["Ga", 0.3296, 0.1649, 0.5594], ["Ga", 0.4959, 0.4961, 0.5621], ["Ga", 0.6651, 0.8291, 0.5613], ["Ga", 0.497, 0.9944, 0.5605], ["Ga", 0.6617, 0.3309, 0.5612], ["Ga", 0.8289, 0.6621, 0.5602], ["Ga", 0.8318, 0.1656, 0.5618], ["N", 0.164, 0.6632, 0.5479], ["N", 0.3314, 0.9974, 0.5481], ["N", 0.1645, 0.1648, 0.5469], ["N", 0.3306, 0.4966, 0.5479], ["N", 0.4983, 0.8287, 0.5484], ["N", 0.497, 0.3309, 0.5479], ["N", 0.6629, 0.6628, 0.5482], ["N", 0.8312, 0.9982, 0.5488], ["N", 0.6641, 0.1639, 0.549], ["N", 0.8294, 0.496, 0.5482], ["N", 0.9964, 0.8295, 0.5478], ["N", 0.9967, 0.331, 0.5484], ["Ga", 0.1665, 0.6658, 0.5089], ["Ga", 0.3334, 0.9999, 0.5088], ["Ga", 0.1666, 0.1671, 0.5084], ["Ga", 0.3332, 0.4994, 0.5092], ["Ga", 0.4999, 0.8324, 0.5091], ["Ga", 0.5, 0.3337, 0.509], ["Ga", 0.6657, 0.6659, 0.5092], ["Ga", 0.8328, 0.9999, 0.5093], ["Ga", 0.6668, 0.1667, 0.5094], ["Ga", 0.8329, 0.4993, 0.5091], ["Ga", 0.9993, 0.8327, 0.5087], ["Ga", 0.9998, 0.333, 0.5093], ["N", 0.0, 0.5, 0.4962], ["N", 0.1667, 0.8333, 0.4962], ["N", 0.0, 0.0, 0.4962], ["N", 0.1667, 0.3333, 0.4962], ["N", 0.3333, 0.6667, 0.4962], ["N", 0.3333, 0.1667, 0.4962], ["N", 0.5, 0.5, 0.4962], ["N", 0.6667, 0.8333, 0.4962], ["N", 0.5, 0.0, 0.4962], ["N", 0.6667, 0.3333, 0.4962], ["N", 0.8333, 0.6667, 0.4962], ["N", 0.8333, 0.1667, 0.4962], ["Ga", 0.0, 0.5, 0.4571], ["Ga", 0.1667, 0.8333, 0.4571], ["Ga", 0.0, 0.0, 0.4571], ["Ga", 0.1667, 0.3333, 0.4571], ["Ga", 0.3333, 0.6667, 0.4571], ["Ga", 0.3333, 0.1667, 0.4571], ["Ga", 0.5, 0.5, 0.4571], ["Ga", 0.6667, 0.8333, 0.4571], ["Ga", 0.5, 0.0, 0.4571], ["Ga", 0.6667, 0.3333, 0.4571], ["Ga", 0.8333, 0.6667, 0.4571], ["Ga", 0.8333, 0.1667, 0.4571], ["N", 0.1667, 0.6667, 0.4443], ["N", 0.3333, 1.0, 0.4443], ["N", 0.1667, 0.1667, 0.4443], ["N", 0.3333, 0.5, 0.4443], ["N", 0.5, 0.8333, 0.4443], ["N", 0.5, 0.3333, 0.4443], ["N", 0.6667, 0.6667, 0.4443], ["N", 0.8333, 1.0, 0.4443], ["N", 0.6667, 0.1667, 0.4443], ["N", 0.8333, 0.5, 0.4443], ["N", 0.0, 0.8333, 0.4443], ["N", 1.0, 0.3333, 0.4443], ["Ga", 0.1667, 0.6667, 0.4051], ["Ga", 0.3333, 1.0, 0.4051], ["Ga", 0.1667, 0.1667, 0.4051], ["Ga", 0.3333, 0.5, 0.4051], ["Ga", 0.5, 0.8333, 0.4051], ["Ga", 0.5, 0.3333, 0.4051], ["Ga", 0.6667, 0.6667, 0.4051], ["Ga", 0.8333, 1.0, 0.4051], ["Ga", 0.6667, 0.1667, 0.4051], ["Ga", 0.8333, 0.5, 0.4051], ["Ga", 0.0, 0.8333, 0.4051], ["Ga", 1.0, 0.3333, 0.4051], ["N", 0.0, 0.5, 0.3923], ["N", 0.1667, 0.8333, 0.3923], ["N", 0.0, 0.0, 0.3923], ["N", 0.1667, 0.3333, 0.3923], ["N", 0.3333, 0.6667, 0.3923], ["N", 0.3333, 0.1667, 0.3923], ["N", 0.5, 0.5, 0.3923], ["N", 0.6667, 0.8333, 0.3923], ["N", 0.5, 0.0, 0.3923], ["N", 0.6667, 0.3333, 0.3923], ["N", 0.8333, 0.6667, 0.3923], ["N", 0.8333, 0.1667, 0.3923], ["Ga", 0.0, 0.5, 0.3532], ["Ga", 0.1667, 0.8333, 0.3532], ["Ga", 0.0, 0.0, 0.3532], ["Ga", 0.1667, 0.3333, 0.3532], ["Ga", 0.3333, 0.6667, 0.3532], ["Ga", 0.3333, 0.1667, 0.3532], ["Ga", 0.5, 0.5, 0.3532], ["Ga", 0.6667, 0.8333, 0.3532], ["Ga", 0.5, 0.0, 0.3532], ["Ga", 0.6667, 0.3333, 0.3532], ["Ga", 0.8333, 0.6667, 0.3532], ["Ga", 0.8333, 0.1667, 0.3532], ["N", 0.1667, 0.6667, 0.3404], ["N", 0.3333, 1.0, 0.3404], ["N", 0.1667, 0.1667, 0.3404], ["N", 0.3333, 0.5, 0.3404], ["N", 0.5, 0.8333, 0.3404], ["N", 0.5, 0.3333, 0.3404], ["N", 0.6667, 0.6667, 0.3404], ["N", 0.8333, 1.0, 0.3404], ["N", 0.6667, 0.1667, 0.3404], ["N", 0.8333, 0.5, 0.3404], ["N", 0.0, 0.8333, 0.3404], ["N", 1.0, 0.3333, 0.3404], ["H", 0.3333, 1.0, 0.32], ["H", 0.1667, 0.1667, 0.32], ["H", 0.3333, 0.5, 0.32], ["H", 0.5, 0.8333, 0.32], ["H", 0.6667, 0.6667, 0.32], ["H", 0.6667, 0.1667, 0.32], ["H", 0.8333, 0.5, 0.32], ["H", 0.0, 0.8333, 0.32], ["H", 1.0, 0.3333, 0.32], ["Ga", 0.0024, 0.5054, 0.0028], ["Ga", 0.1685, 0.8347, 0.9997], ["Ga", 0.9994, 0.0028, 0.998], ["Ga", 0.1646, 0.3342, 0.0006], ["Ga", 0.3333, 0.6653, 0.9992], ["Ga", 0.3367, 0.1708, 0.0009], ["Ga", 0.5008, 0.501, 0.0025], ["Ga", 0.6661, 0.8335, 0.999], ["Ga", 0.5008, 0.0025, 0.0007], ["Ga", 0.6716, 0.3382, 0.9989], ["Ga", 0.8339, 0.6691, 0.0005], ["Ga", 0.8356, 0.1704, 0.9982], ["N", 0.1717, 0.6705, 0.0135], ["N", 0.3352, 0.0037, 0.0129], ["N", 0.1681, 0.168, 0.0124], ["N", 0.3327, 0.5002, 0.0131], ["N", 0.4998, 0.834, 0.0119], ["N", 0.5038, 0.3341, 0.013], ["N", 0.6677, 0.6698, 0.013], ["N", 0.8323, 0.0016, 0.0118], ["N", 0.6684, 0.1702, 0.0122], ["N", 0.8321, 0.5028, 0.0135], ["N", 0.0002, 0.8359, 0.0124], ["N", 0.9996, 0.3348, 0.0133], ["Ga", 0.1681, 0.6678, 0.0521], ["Ga", 0.3335, 0.0002, 0.052], ["Ga", 0.1664, 0.1662, 0.0517], ["Ga", 0.3327, 0.5002, 0.0521], ["Ga", 0.5001, 0.8332, 0.0515], ["Ga", 0.5009, 0.3328, 0.0521], ["Ga", 0.6676, 0.668, 0.0521], ["Ga", 0.8335, 0.0004, 0.0511], ["Ga", 0.6676, 0.1675, 0.0514], ["Ga", 0.8324, 0.5001, 0.0523], ["Ga", 0.0003, 0.8341, 0.0514], ["Ga", 0.9995, 0.3326, 0.0521], ["N", 0.0, 0.5, 0.0647], ["N", 0.1667, 0.8333, 0.0647], ["N", 0.0, 0.0, 0.0647], ["N", 0.1667, 0.3333, 0.0647], ["N", 0.3333, 0.6667, 0.0647], ["N", 0.3333, 0.1667, 0.0647], ["N", 0.5, 0.5, 0.0647], ["N", 0.6667, 0.8333, 0.0647], ["N", 0.5, 0.0, 0.0647], ["N", 0.6667, 0.3333, 0.0647], ["N", 0.8333, 0.6667, 0.0647], ["N", 0.8333, 0.1667, 0.0647], ["Ga", 0.0, 0.5, 0.1038], ["Ga", 0.1667, 0.8333, 0.1038], ["Ga", 0.0, 0.0, 0.1038], ["Ga", 0.1667, 0.3333, 0.1038], ["Ga", 0.3333, 0.6667, 0.1038], ["Ga", 0.3333, 0.1667, 0.1038], ["Ga", 0.5, 0.5, 0.1038], ["Ga", 0.6667, 0.8333, 0.1038], ["Ga", 0.5, 0.0, 0.1038], ["Ga", 0.6667, 0.3333, 0.1038], ["Ga", 0.8333, 0.6667, 0.1038], ["Ga", 0.8333, 0.1667, 0.1038], ["N", 0.1667, 0.6667, 0.1166], ["N", 0.3333, 1.0, 0.1166], ["N", 0.1667, 0.1667, 0.1166], ["N", 0.3333, 0.5, 0.1166], ["N", 0.5, 0.8333, 0.1166], ["N", 0.5, 0.3333, 0.1166], ["N", 0.6667, 0.6667, 0.1166], ["N", 0.8333, 1.0, 0.1166], ["N", 0.6667, 0.1667, 0.1166], ["N", 0.8333, 0.5, 0.1166], ["N", 0.0, 0.8333, 0.1166], ["N", 1.0, 0.3333, 0.1166], ["Ga", 0.1667, 0.6667, 0.1558], ["Ga", 0.3333, 1.0, 0.1558], ["Ga", 0.1667, 0.1667, 0.1558], ["Ga", 0.3333, 0.5, 0.1558], ["Ga", 0.5, 0.8333, 0.1558], ["Ga", 0.5, 0.3333, 0.1558], ["Ga", 0.6667, 0.6667, 0.1558], ["Ga", 0.8333, 1.0, 0.1558], ["Ga", 0.6667, 0.1667, 0.1558], ["Ga", 0.8333, 0.5, 0.1558], ["Ga", 0.0, 0.8333, 0.1558], ["Ga", 1.0, 0.3333, 0.1558], ["N", 0.0, 0.5, 0.1686], ["N", 0.1667, 0.8333, 0.1686], ["N", 0.0, 0.0, 0.1686], ["N", 0.1667, 0.3333, 0.1686], ["N", 0.3333, 0.6667, 0.1686], ["N", 0.3333, 0.1667, 0.1686], ["N", 0.5, 0.5, 0.1686], ["N", 0.6667, 0.8333, 0.1686], ["N", 0.5, 0.0, 0.1686], ["N", 0.6667, 0.3333, 0.1686], ["N", 0.8333, 0.6667, 0.1686], ["N", 0.8333, 0.1667, 0.1686], ["Ga", 0.0, 0.5, 0.2077], ["Ga", 0.1667, 0.8333, 0.2077], ["Ga", 0.0, 0.0, 0.2077], ["Ga", 0.1667, 0.3333, 0.2077], ["Ga", 0.3333, 0.6667, 0.2077], ["Ga", 0.3333, 0.1667, 0.2077], ["Ga", 0.5, 0.5, 0.2077], ["Ga", 0.6667, 0.8333, 0.2077], ["Ga", 0.5, 0.0, 0.2077], ["Ga", 0.6667, 0.3333, 0.2077], ["Ga", 0.8333, 0.6667, 0.2077], ["Ga", 0.8333, 0.1667, 0.2077], ["N", 0.1667, 0.6667, 0.2205], ["N", 0.3333, 1.0, 0.2205], ["N", 0.1667, 0.1667, 0.2205], ["N", 0.3333, 0.5, 0.2205], ["N", 0.5, 0.8333, 0.2205], ["N", 0.5, 0.3333, 0.2205], ["N", 0.6667, 0.6667, 0.2205], ["N", 0.8333, 1.0, 0.2205], ["N", 0.6667, 0.1667, 0.2205], ["N", 0.8333, 0.5, 0.2205], ["N", 0.0, 0.8333, 0.2205], ["N", 1.0, 0.3333, 0.2205], ["H", 0.3333, 1.0, 0.2409], ["H", 0.1667, 0.1667, 0.2409], ["H", 0.3333, 0.5, 0.2409], ["H", 0.5, 0.8333, 0.2409], ["H", 0.6667, 0.6667, 0.2409], ["H", 0.6667, 0.1667, 0.2409], ["H", 0.8333, 0.5, 0.2409], ["H", 0.0, 0.8333, 0.2409], ["H", 1.0, 0.3333, 0.2409], ["Zn", 0.3303, 0.3449, 0.9473], ["Zn", 0.8668, 0.4467, 0.7918], ["Zn", 0.9734, 0.9115, 0.7781], ["Zn", 0.0615, 0.9042, 0.8986], ["Ga", 0.2685, 0.0149, 0.8016], ["O", 0.6481, 0.1611, 0.6383], ["O", 0.4638, 0.9599, 0.6868], ["O", 0.8217, 0.3, 0.8624], ["N", 0.5993, 0.9124, 0.8123], ["Zn", 0.0075, 0.6839, 0.9477], ["O", 0.7295, 0.6407, 0.7407], ["O", 0.7964, 0.7668, 0.7997], ["O", 0.3139, 0.3137, 0.6506], ["Zn", 0.1925, 0.0205, 0.7292], ["Ga", 0.6589, 0.503, 0.9463], ["O", 0.0023, 0.7125, 0.9088], ["O", 0.4437, 0.4489, 0.7106], ["O", 0.6506, 0.3233, 0.7429], ["Zn", 0.9819, 0.1262, 0.7336], ["Zn", 0.2701, 0.8991, 0.6735], ["O", 0.0848, 0.4159, 0.6504], ["Zn", 0.3209, 0.8209, 0.6141], ["Zn", 0.8233, 0.0405, 0.6723], ["O", 0.4828, 0.2493, 0.8573], ["N", 0.0062, 0.9745, 0.7414], ["Zn", 0.9768, 0.4947, 0.6723], ["O", 0.8159, 0.6109, 0.8612], ["Zn", 0.4877, 0.6529, 0.6144], ["O", 0.2739, 0.8934, 0.8282], ["Ga", 0.5957, 0.1303, 0.6729], ["N", 0.7888, 0.2541, 0.8005], ["Zn", 0.4478, 0.4817, 0.672], ["Ga", 0.5145, 0.174, 0.9476], ["O", 0.1603, 0.8277, 0.5971], ["Zn", 0.4899, 0.1471, 0.6149], ["O", 0.4473, 0.0882, 0.787], ["O", 0.6683, 0.9037, 0.6501], ["O", 0.8306, 0.1646, 0.5998], ["Zn", 0.4804, 0.8137, 0.6671], ["O", 0.0001, 0.1801, 0.8999], ["Zn", 0.4347, 0.9851, 0.7521], ["Zn", 0.7889, 0.6633, 0.8953], ["Zn", 0.9988, 0.1627, 0.6144], ["Zn", 0.312, 0.0162, 0.8579], ["Zn", 0.8548, 0.8195, 0.7247], ["O", 0.3383, 0.658, 0.9616], ["Zn", 0.7775, 0.2787, 0.7196], ["O", 0.5371, 0.2599, 0.6811], ["Zn", 0.0535, 0.4168, 0.7642], ["O", 0.0953, 0.5257, 0.8687], ["O", 0.9918, 0.5002, 0.5982], ["Zn", 0.1451, 0.4772, 0.6127], ["O", 0.268, 0.1758, 0.8112], ["Zn", 0.2232, 0.4831, 0.8465], ["Zn", 0.3242, 0.8197, 0.9471], ["Zn", 0.8349, 0.6754, 0.8267], ["N", 0.1966, 0.0656, 0.8804], ["Zn", 0.7129, 0.4577, 0.672], ["O", 0.5043, 0.4924, 0.9657], ["Zn", 0.844, 0.8335, 0.6132], ["O", 0.8286, 0.4553, 0.7003], ["Zn", 0.4803, 0.9495, 0.8978], ["Zn", 0.9977, 0.1699, 0.9448], ["Zn", 0.6629, 0.9996, 0.6169], ["O", 0.5672, 0.7646, 0.7012], ["Zn", 0.9777, 0.656, 0.6185], ["O", 0.0128, 0.9999, 0.597], ["Zn", 0.5014, 0.2785, 0.7726], ["O", 0.3166, 0.1611, 0.5973], ["N", 0.6788, 0.3463, 0.9583], ["Zn", 0.2706, 0.3303, 0.7394], ["O", 0.8236, 0.6586, 0.5977], ["N", 0.9253, 0.2622, 0.739], ["O", 0.6589, 0.8248, 0.961], ["O", 0.4859, 0.9992, 0.8607], ["Zn", 0.5647, 0.8452, 0.7755], ["Zn", 0.8266, 0.0085, 0.8998], ["O", 0.4244, 0.6233, 0.6526], ["Zn", 0.431, 0.842, 0.833], ["Zn", 0.6255, 0.2015, 0.8622], ["O", 0.7393, 0.1302, 0.6927], ["O", 0.3291, 0.4733, 0.9205], ["Zn", 0.1326, 0.2838, 0.6677], ["N", 0.003, 0.0095, 0.9596], ["Zn", 0.5086, 0.314, 0.718], ["O", 0.8571, 0.4918, 0.6435], ["O", 0.9947, 0.5173, 0.9664], ["O", 0.9993, 0.4341, 0.9209], ["N", 0.1952, 0.3681, 0.7748], ["Zn", 0.9127, 0.5078, 0.8571], ["N", 0.1613, 0.3216, 0.5991], ["Zn", 0.1356, 0.6535, 0.8978], ["O", 0.3192, 0.783, 0.9095], ["N", 0.8379, 0.1818, 0.9599], ["Zn", 0.6571, 0.5025, 0.6156], ["O", 0.4892, 0.9803, 0.5979], ["O", 0.5553, 0.4302, 0.7974], ["O", 0.3501, 0.2067, 0.7431], ["O", 0.3886, 0.4632, 0.8557], ["O", 0.65, 0.3288, 0.5987], ["Zn", 0.7746, 0.1662, 0.7655], ["O", 0.2741, 0.7638, 0.6507], ["N", 0.489, 0.4883, 0.6002], ["N", 0.087, 0.2806, 0.8381], ["Zn", 0.5432, 0.6291, 0.7283], ["Ga", 0.1299, 0.2265, 0.8042], ["N", 0.1766, 0.8396, 0.9622], ["O", 0.1405, 0.2727, 0.7069], ["O", 0.0034, 0.8436, 0.6368], ["Zn", 0.1807, 0.4943, 0.9405], ["O", 0.641, 0.5638, 0.6558], ["Zn", 0.676, 0.0076, 0.9477], ["O", 0.2569, 0.888, 0.7379], ["Zn", 0.5014, 0.6445, 0.9411], ["O", 0.502, 0.0098, 0.9624], ["O", 0.1989, 0.0126, 0.6886], ["O", 0.8209, 0.6617, 0.962], ["Zn", 0.3853, 0.1981, 0.8921], ["Zn", 0.1656, 0.9989, 0.9532], ["O", 0.9941, 0.1057, 0.6521], ["Zn", 0.9789, 0.3351, 0.8878], ["Zn", 0.1415, 0.7078, 0.8142], ["Zn", 0.3397, 0.1707, 0.6673], ["Ga", 0.3241, 0.3309, 0.6121], ["Zn", 0.3277, 0.5497, 0.7891], ["Zn", 0.4624, 0.4986, 0.8905], ["Zn", 0.4446, 0.3577, 0.8309], ["Zn", 0.2436, 0.5869, 0.666], ["Zn", 0.603, 0.9429, 0.7149], ["O", 0.1147, 0.8594, 0.7877], ["N", 0.6127, 0.997, 0.7511], ["Zn", 0.6081, 0.0916, 0.8062], ["Zn", 0.8205, 0.522, 0.7382], ["N", 0.9819, 0.5485, 0.7608], ["O", 0.3159, 0.0344, 0.639], ["O", 0.6697, 0.8262, 0.5992], ["Zn", 0.9081, 0.2596, 0.8291], ["Zn", 0.6465, 0.6083, 0.7793], ["Zn", 0.1158, 0.7379, 0.7564], ["Zn", 0.8137, 0.3308, 0.6178], ["O", 0.3518, 0.1813, 0.9611], ["Zn", 0.7799, 0.9372, 0.8114], ["O", 0.8704, 0.8644, 0.9061], ["Zn", 0.1168, 0.1773, 0.867], ["Zn", 0.0662, 0.398, 0.7141], ["O", 0.285, 0.6438, 0.818], ["O", 0.4922, 0.1399, 0.9121], ["O", 0.9619, 0.0572, 0.7987], ["O", 0.3214, 0.6565, 0.5983], ["Zn", 0.0245, 0.9509, 0.6693], ["Ga", 0.8626, 0.3555, 0.9486], ["Zn", 0.8379, 0.8429, 0.946], ["N", 0.6174, 0.5713, 0.9154], ["Zn", 0.6811, 0.7453, 0.6698], ["O", 0.4978, 0.6529, 0.7667], ["O", 0.8507, 0.8784, 0.6883], ["O", 0.1621, 0.3329, 0.9633], ["Ga", 0.1612, 0.9794, 0.6151], ["O", 0.9493, 0.5839, 0.82], ["O", 0.1344, 0.5673, 0.6972], ["O", 0.6526, 0.9736, 0.9102]]}, "structure_after_r2scan": {"lattice_angstrom": [[9.567, 5.524, 0.0], [-9.567, 5.524, 0.0], [0.0, 0.0, 50.022]], "sites_fractional": [["Ga", 0.9969, 0.498, 0.5611], ["Ga", 0.164, 0.8295, 0.5597], ["Ga", 0.0017, 0.9999, 0.5596], ["Ga", 0.1646, 0.3303, 0.5614], ["Ga", 0.3302, 0.6616, 0.5608], ["Ga", 0.3304, 0.1652, 0.5596], ["Ga", 0.4968, 0.4968, 0.5621], ["Ga", 0.666, 0.8296, 0.5615], ["Ga", 0.4977, 0.9946, 0.5608], ["Ga", 0.6622, 0.3312, 0.5615], ["Ga", 0.8297, 0.6626, 0.5605], ["Ga", 0.8327, 0.166, 0.562], ["N", 0.1646, 0.6637, 0.548], ["N", 0.3321, 0.9977, 0.5481], ["N", 0.1653, 0.1651, 0.547], ["N", 0.3313, 0.4972, 0.5479], ["N", 0.499, 0.829, 0.5484], ["N", 0.4977, 0.3311, 0.5479], ["N", 0.664, 0.6635, 0.5482], ["N", 0.8323, 0.9987, 0.5488], ["N", 0.6647, 0.1642, 0.549], ["N", 0.8299, 0.4964, 0.5482], ["N", 0.9973, 0.83, 0.5479], ["N", 0.9974, 0.3314, 0.5484], ["Ga", 0.1665, 0.6659, 0.509], ["Ga", 0.3335, 0.0, 0.509], ["Ga", 0.1667, 0.1672, 0.5086], ["Ga", 0.3333, 0.4995, 0.5093], ["Ga", 0.4999, 0.8325, 0.5092], ["Ga", 0.5001, 0.3337, 0.5091], ["Ga", 0.6658, 0.666, 0.5093], ["Ga", 0.8329, 0.0, 0.5094], ["Ga", 0.6668, 0.1668, 0.5096], ["Ga", 0.8329, 0.4994, 0.5092], ["Ga", 0.9994, 0.8327, 0.5088], ["Ga", 0.9999, 0.3331, 0.5094], ["N", 0.0, 0.5, 0.4962], ["N", 0.1667, 0.8333, 0.4962], ["N", 0.0, 0.0, 0.4962], ["N", 0.1667, 0.3333, 0.4962], ["N", 0.3333, 0.6667, 0.4962], ["N", 0.3333, 0.1667, 0.4962], ["N", 0.5, 0.5, 0.4962], ["N", 0.6667, 0.8333, 0.4962], ["N", 0.5, 0.0, 0.4962], ["N", 0.6667, 0.3333, 0.4962], ["N", 0.8333, 0.6667, 0.4962], ["N", 0.8333, 0.1667, 0.4962], ["Ga", 0.0, 0.5, 0.4571], ["Ga", 0.1667, 0.8333, 0.4571], ["Ga", 0.0, 0.0, 0.4571], ["Ga", 0.1667, 0.3333, 0.4571], ["Ga", 0.3333, 0.6667, 0.4571], ["Ga", 0.3333, 0.1667, 0.4571], ["Ga", 0.5, 0.5, 0.4571], ["Ga", 0.6667, 0.8333, 0.4571], ["Ga", 0.5, 0.0, 0.4571], ["Ga", 0.6667, 0.3333, 0.4571], ["Ga", 0.8333, 0.6667, 0.4571], ["Ga", 0.8333, 0.1667, 0.4571], ["N", 0.1667, 0.6667, 0.4443], ["N", 0.3333, 1.0, 0.4443], ["N", 0.1667, 0.1667, 0.4443], ["N", 0.3333, 0.5, 0.4443], ["N", 0.5, 0.8333, 0.4443], ["N", 0.5, 0.3333, 0.4443], ["N", 0.6667, 0.6667, 0.4443], ["N", 0.8333, 1.0, 0.4443], ["N", 0.6667, 0.1667, 0.4443], ["N", 0.8333, 0.5, 0.4443], ["N", 0.0, 0.8333, 0.4443], ["N", 1.0, 0.3333, 0.4443], ["Ga", 0.1667, 0.6667, 0.4051], ["Ga", 0.3333, 1.0, 0.4051], ["Ga", 0.1667, 0.1667, 0.4051], ["Ga", 0.3333, 0.5, 0.4051], ["Ga", 0.5, 0.8333, 0.4051], ["Ga", 0.5, 0.3333, 0.4051], ["Ga", 0.6667, 0.6667, 0.4051], ["Ga", 0.8333, 1.0, 0.4051], ["Ga", 0.6667, 0.1667, 0.4051], ["Ga", 0.8333, 0.5, 0.4051], ["Ga", 0.0, 0.8333, 0.4051], ["Ga", 1.0, 0.3333, 0.4051], ["N", 0.0, 0.5, 0.3923], ["N", 0.1667, 0.8333, 0.3923], ["N", 0.0, 0.0, 0.3923], ["N", 0.1667, 0.3333, 0.3923], ["N", 0.3333, 0.6667, 0.3923], ["N", 0.3333, 0.1667, 0.3923], ["N", 0.5, 0.5, 0.3923], ["N", 0.6667, 0.8333, 0.3923], ["N", 0.5, 0.0, 0.3923], ["N", 0.6667, 0.3333, 0.3923], ["N", 0.8333, 0.6667, 0.3923], ["N", 0.8333, 0.1667, 0.3923], ["Ga", 0.0, 0.5, 0.3532], ["Ga", 0.1667, 0.8333, 0.3532], ["Ga", 0.0, 0.0, 0.3532], ["Ga", 0.1667, 0.3333, 0.3532], ["Ga", 0.3333, 0.6667, 0.3532], ["Ga", 0.3333, 0.1667, 0.3532], ["Ga", 0.5, 0.5, 0.3532], ["Ga", 0.6667, 0.8333, 0.3532], ["Ga", 0.5, 0.0, 0.3532], ["Ga", 0.6667, 0.3333, 0.3532], ["Ga", 0.8333, 0.6667, 0.3532], ["Ga", 0.8333, 0.1667, 0.3532], ["N", 0.1667, 0.6667, 0.3404], ["N", 0.3333, 1.0, 0.3404], ["N", 0.1667, 0.1667, 0.3404], ["N", 0.3333, 0.5, 0.3404], ["N", 0.5, 0.8333, 0.3404], ["N", 0.5, 0.3333, 0.3404], ["N", 0.6667, 0.6667, 0.3404], ["N", 0.8333, 1.0, 0.3404], ["N", 0.6667, 0.1667, 0.3404], ["N", 0.8333, 0.5, 0.3404], ["N", 0.0, 0.8333, 0.3404], ["N", 1.0, 0.3333, 0.3404], ["H", 0.3333, 1.0, 0.32], ["H", 0.1667, 0.1667, 0.32], ["H", 0.3333, 0.5, 0.32], ["H", 0.5, 0.8333, 0.32], ["H", 0.6667, 0.6667, 0.32], ["H", 0.6667, 0.1667, 0.32], ["H", 0.8333, 0.5, 0.32], ["H", 0.0, 0.8333, 0.32], ["H", 1.0, 0.3333, 0.32], ["Ga", 0.0034, 0.5061, 0.0028], ["Ga", 0.1697, 0.8353, 0.9994], ["Ga", 0.0002, 0.0031, 0.9977], ["Ga", 0.1656, 0.3348, 0.0003], ["Ga", 0.3341, 0.6658, 0.9989], ["Ga", 0.3374, 0.1713, 0.0006], ["Ga", 0.5018, 0.5016, 0.0024], ["Ga", 0.6668, 0.8334, 0.9988], ["Ga", 0.5017, 0.0029, 0.0006], ["Ga", 0.6725, 0.3388, 0.999], ["Ga", 0.8355, 0.6699, 0.0003], ["Ga", 0.8364, 0.1703, 0.9983], ["N", 0.1728, 0.6712, 0.0134], ["N", 0.3363, 0.0046, 0.0129], ["N", 0.169, 0.1686, 0.0123], ["N", 0.3337, 0.5009, 0.013], ["N", 0.5008, 0.8345, 0.0119], ["N", 0.5045, 0.3346, 0.0131], ["N", 0.6691, 0.6702, 0.013], ["N", 0.8331, 0.0014, 0.0118], ["N", 0.6693, 0.1707, 0.0123], ["N", 0.8331, 0.5035, 0.0135], ["N", 0.0014, 0.8365, 0.0123], ["N", 0.0009, 0.3355, 0.0133], ["Ga", 0.1683, 0.668, 0.0521], ["Ga", 0.3336, 0.0004, 0.0518], ["Ga", 0.1665, 0.1664, 0.0515], ["Ga", 0.3326, 0.5002, 0.052], ["Ga", 0.5001, 0.8332, 0.0514], ["Ga", 0.5009, 0.3328, 0.0521], ["Ga", 0.6678, 0.6681, 0.052], ["Ga", 0.8335, 0.0003, 0.051], ["Ga", 0.6676, 0.1676, 0.0514], ["Ga", 0.8325, 0.5003, 0.0522], ["Ga", 0.0002, 0.8341, 0.0513], ["Ga", 0.9997, 0.3328, 0.052], ["N", 0.0, 0.5, 0.0647], ["N", 0.1667, 0.8333, 0.0647], ["N", 0.0, 0.0, 0.0647], ["N", 0.1667, 0.3333, 0.0647], ["N", 0.3333, 0.6667, 0.0647], ["N", 0.3333, 0.1667, 0.0647], ["N", 0.5, 0.5, 0.0647], ["N", 0.6667, 0.8333, 0.0647], ["N", 0.5, 0.0, 0.0647], ["N", 0.6667, 0.3333, 0.0647], ["N", 0.8333, 0.6667, 0.0647], ["N", 0.8333, 0.1667, 0.0647], ["Ga", 0.0, 0.5, 0.1038], ["Ga", 0.1667, 0.8333, 0.1038], ["Ga", 0.0, 0.0, 0.1038], ["Ga", 0.1667, 0.3333, 0.1038], ["Ga", 0.3333, 0.6667, 0.1038], ["Ga", 0.3333, 0.1667, 0.1038], ["Ga", 0.5, 0.5, 0.1038], ["Ga", 0.6667, 0.8333, 0.1038], ["Ga", 0.5, 0.0, 0.1038], ["Ga", 0.6667, 0.3333, 0.1038], ["Ga", 0.8333, 0.6667, 0.1038], ["Ga", 0.8333, 0.1667, 0.1038], ["N", 0.1667, 0.6667, 0.1166], ["N", 0.3333, 1.0, 0.1166], ["N", 0.1667, 0.1667, 0.1166], ["N", 0.3333, 0.5, 0.1166], ["N", 0.5, 0.8333, 0.1166], ["N", 0.5, 0.3333, 0.1166], ["N", 0.6667, 0.6667, 0.1166], ["N", 0.8333, 1.0, 0.1166], ["N", 0.6667, 0.1667, 0.1166], ["N", 0.8333, 0.5, 0.1166], ["N", 0.0, 0.8333, 0.1166], ["N", 1.0, 0.3333, 0.1166], ["Ga", 0.1667, 0.6667, 0.1558], ["Ga", 0.3333, 1.0, 0.1558], ["Ga", 0.1667, 0.1667, 0.1558], ["Ga", 0.3333, 0.5, 0.1558], ["Ga", 0.5, 0.8333, 0.1558], ["Ga", 0.5, 0.3333, 0.1558], ["Ga", 0.6667, 0.6667, 0.1558], ["Ga", 0.8333, 1.0, 0.1558], ["Ga", 0.6667, 0.1667, 0.1558], ["Ga", 0.8333, 0.5, 0.1558], ["Ga", 0.0, 0.8333, 0.1558], ["Ga", 1.0, 0.3333, 0.1558], ["N", 0.0, 0.5, 0.1686], ["N", 0.1667, 0.8333, 0.1686], ["N", 0.0, 0.0, 0.1686], ["N", 0.1667, 0.3333, 0.1686], ["N", 0.3333, 0.6667, 0.1686], ["N", 0.3333, 0.1667, 0.1686], ["N", 0.5, 0.5, 0.1686], ["N", 0.6667, 0.8333, 0.1686], ["N", 0.5, 0.0, 0.1686], ["N", 0.6667, 0.3333, 0.1686], ["N", 0.8333, 0.6667, 0.1686], ["N", 0.8333, 0.1667, 0.1686], ["Ga", 0.0, 0.5, 0.2077], ["Ga", 0.1667, 0.8333, 0.2077], ["Ga", 0.0, 0.0, 0.2077], ["Ga", 0.1667, 0.3333, 0.2077], ["Ga", 0.3333, 0.6667, 0.2077], ["Ga", 0.3333, 0.1667, 0.2077], ["Ga", 0.5, 0.5, 0.2077], ["Ga", 0.6667, 0.8333, 0.2077], ["Ga", 0.5, 0.0, 0.2077], ["Ga", 0.6667, 0.3333, 0.2077], ["Ga", 0.8333, 0.6667, 0.2077], ["Ga", 0.8333, 0.1667, 0.2077], ["N", 0.1667, 0.6667, 0.2205], ["N", 0.3333, 1.0, 0.2205], ["N", 0.1667, 0.1667, 0.2205], ["N", 0.3333, 0.5, 0.2205], ["N", 0.5, 0.8333, 0.2205], ["N", 0.5, 0.3333, 0.2205], ["N", 0.6667, 0.6667, 0.2205], ["N", 0.8333, 1.0, 0.2205], ["N", 0.6667, 0.1667, 0.2205], ["N", 0.8333, 0.5, 0.2205], ["N", 0.0, 0.8333, 0.2205], ["N", 1.0, 0.3333, 0.2205], ["H", 0.3333, 1.0, 0.2409], ["H", 0.1667, 0.1667, 0.2409], ["H", 0.3333, 0.5, 0.2409], ["H", 0.5, 0.8333, 0.2409], ["H", 0.6667, 0.6667, 0.2409], ["H", 0.6667, 0.1667, 0.2409], ["H", 0.8333, 0.5, 0.2409], ["H", 0.0, 0.8333, 0.2409], ["H", 1.0, 0.3333, 0.2409], ["Zn", 0.333, 0.3462, 0.947], ["Zn", 0.8729, 0.4518, 0.792], ["Zn", 0.9798, 0.9106, 0.7786], ["Zn", 0.0664, 0.9109, 0.8985], ["Ga", 0.2757, 0.0178, 0.8016], ["O", 0.6502, 0.1614, 0.6382], ["O", 0.4688, 0.9607, 0.6864], ["O", 0.8292, 0.3033, 0.8626], ["N", 0.6072, 0.9163, 0.8126], ["Zn", 0.0112, 0.6834, 0.947], ["O", 0.7335, 0.6421, 0.7406], ["O", 0.8025, 0.7689, 0.7996], ["O", 0.3177, 0.3145, 0.6505], ["Zn", 0.1996, 0.0226, 0.7296], ["Ga", 0.6621, 0.5045, 0.9464], ["O", 0.0087, 0.7179, 0.9082], ["O", 0.4495, 0.4506, 0.7104], ["O", 0.6566, 0.3257, 0.7429], ["Zn", 0.9867, 0.1267, 0.7339], ["Zn", 0.2752, 0.9008, 0.6739], ["O", 0.0865, 0.4157, 0.6506], ["Zn", 0.3219, 0.8209, 0.6146], ["Zn", 0.8283, 0.0413, 0.6728], ["O", 0.4892, 0.2536, 0.8574], ["N", 0.0129, 0.976, 0.7418], ["Zn", 0.9793, 0.4942, 0.6729], ["O", 0.8153, 0.608, 0.8612], ["Zn", 0.4891, 0.6539, 0.6145], ["O", 0.2791, 0.8983, 0.8288], ["Ga", 0.6011, 0.1324, 0.6731], ["N", 0.7961, 0.258, 0.8006], ["Zn", 0.4511, 0.483, 0.6721], ["Ga", 0.5171, 0.1757, 0.9477], ["O", 0.1618, 0.8283, 0.5971], ["Zn", 0.4911, 0.1471, 0.6153], ["O", 0.4547, 0.0903, 0.7872], ["O", 0.6733, 0.9042, 0.6502], ["O", 0.8325, 0.1652, 0.5998], ["Zn", 0.4846, 0.8137, 0.6672], ["O", 0.0053, 0.1832, 0.9], ["Zn", 0.4423, 0.9892, 0.7522], ["Zn", 0.794, 0.6652, 0.8953], ["Zn", 0.0011, 0.1641, 0.6148], ["Zn", 0.3235, 0.0276, 0.8578], ["Zn", 0.8603, 0.8213, 0.7253], ["O", 0.3389, 0.6584, 0.9614], ["Zn", 0.7829, 0.2805, 0.7201], ["O", 0.541, 0.2611, 0.681], ["Zn", 0.058, 0.4174, 0.7646], ["O", 0.1026, 0.531, 0.869], ["O", 0.9923, 0.5003, 0.5983], ["Zn", 0.1457, 0.4777, 0.613], ["O", 0.2764, 0.1797, 0.8112], ["Zn", 0.2296, 0.4886, 0.8461], ["Zn", 0.3275, 0.822, 0.9469], ["Zn", 0.8373, 0.6755, 0.8268], ["N", 0.2042, 0.0723, 0.8805], ["Zn", 0.716, 0.459, 0.6722], ["O", 0.5066, 0.4934, 0.9657], ["Zn", 0.8461, 0.8356, 0.6136], ["O", 0.8318, 0.457, 0.7004], ["Zn", 0.4884, 0.9577, 0.8976], ["Zn", 0.0, 0.1706, 0.9442], ["Zn", 0.6656, 0.0005, 0.6174], ["O", 0.5714, 0.7655, 0.701], ["Zn", 0.978, 0.6559, 0.6191], ["O", 0.0146, 0.0005, 0.5971], ["Zn", 0.5094, 0.2807, 0.7728], ["O", 0.3182, 0.1616, 0.5973], ["N", 0.6806, 0.347, 0.9587], ["Zn", 0.2765, 0.3315, 0.7397], ["O", 0.8252, 0.6604, 0.5979], ["N", 0.9302, 0.2628, 0.7392], ["O", 0.6596, 0.8238, 0.961], ["O", 0.4956, 0.0059, 0.8605], ["Zn", 0.5712, 0.8483, 0.7758], ["Zn", 0.8312, 0.0124, 0.8992], ["O", 0.4258, 0.6236, 0.6526], ["Zn", 0.4369, 0.8478, 0.8326], ["Zn", 0.6337, 0.2085, 0.8624], ["O", 0.7453, 0.1332, 0.6926], ["O", 0.3324, 0.4756, 0.9204], ["Zn", 0.1368, 0.2848, 0.6681], ["N", 0.0036, 0.0091, 0.9595], ["Zn", 0.5149, 0.3164, 0.7181], ["O", 0.8607, 0.4918, 0.6438], ["O", 0.9957, 0.5173, 0.9666], ["O", 0.9971, 0.4297, 0.9214], ["N", 0.2014, 0.3695, 0.7749], ["Zn", 0.9184, 0.5105, 0.8571], ["N", 0.1633, 0.3228, 0.5991], ["Zn", 0.1476, 0.6699, 0.8956], ["O", 0.3267, 0.7914, 0.9094], ["N", 0.8395, 0.1811, 0.9602], ["Zn", 0.6578, 0.5045, 0.6158], ["O", 0.4908, 0.9805, 0.5981], ["O", 0.5639, 0.4335, 0.7974], ["O", 0.3574, 0.209, 0.7432], ["O", 0.3936, 0.4656, 0.8557], ["O", 0.651, 0.3294, 0.5989], ["Zn", 0.78, 0.1668, 0.766], ["O", 0.2731, 0.7626, 0.651], ["N", 0.49, 0.4896, 0.6001], ["N", 0.0943, 0.2854, 0.8382], ["Zn", 0.5465, 0.6301, 0.7284], ["Ga", 0.1372, 0.2289, 0.8045], ["N", 0.1785, 0.8404, 0.962], ["O", 0.1469, 0.2746, 0.707], ["O", 0.0049, 0.8437, 0.6371], ["Zn", 0.1813, 0.494, 0.94], ["O", 0.6448, 0.5657, 0.6558], ["Zn", 0.6782, 0.0073, 0.9478], ["O", 0.2655, 0.8901, 0.7373], ["Zn", 0.5025, 0.645, 0.941], ["O", 0.5042, 0.0114, 0.9625], ["O", 0.2035, 0.0136, 0.6889], ["O", 0.8245, 0.6631, 0.962], ["Zn", 0.3927, 0.2081, 0.8925], ["Zn", 0.1668, 0.9993, 0.9526], ["O", 0.9986, 0.1068, 0.6522], ["Zn", 0.9861, 0.3402, 0.8878], ["Zn", 0.1475, 0.7138, 0.8138], ["Zn", 0.3434, 0.1719, 0.6676], ["Ga", 0.3261, 0.3315, 0.6122], ["Zn", 0.3326, 0.5529, 0.789], ["Zn", 0.4665, 0.4993, 0.8904], ["Zn", 0.4516, 0.3614, 0.8307], ["Zn", 0.246, 0.5869, 0.6662], ["Zn", 0.6096, 0.9448, 0.7148], ["O", 0.1245, 0.8608, 0.7872], ["N", 0.6194, 0.9991, 0.7509], ["Zn", 0.615, 0.0965, 0.8073], ["Zn", 0.8256, 0.5241, 0.7385], ["N", 0.988, 0.5509, 0.7607], ["O", 0.3173, 0.0345, 0.6391], ["O", 0.6714, 0.8271, 0.5992], ["Zn", 0.9157, 0.264, 0.8292], ["Zn", 0.652, 0.6113, 0.7793], ["Zn", 0.1238, 0.7393, 0.7556], ["Zn", 0.8147, 0.3312, 0.6182], ["O", 0.3536, 0.1824, 0.961], ["Zn", 0.7877, 0.9418, 0.8115], ["O", 0.8732, 0.8663, 0.9055], ["Zn", 0.1253, 0.1837, 0.867], ["Zn", 0.0713, 0.3987, 0.7145], ["O", 0.2909, 0.6491, 0.8178], ["O", 0.4991, 0.1458, 0.9121], ["O", 0.9716, 0.0568, 0.7997], ["O", 0.3223, 0.6573, 0.5983], ["Zn", 0.0291, 0.9517, 0.6698], ["Ga", 0.8631, 0.3544, 0.949], ["Zn", 0.8388, 0.8427, 0.9453], ["N", 0.6213, 0.5718, 0.9154], ["Zn", 0.6868, 0.7465, 0.6704], ["O", 0.5025, 0.655, 0.7666], ["O", 0.8556, 0.8801, 0.6887], ["O", 0.1647, 0.3336, 0.9631], ["Ga", 0.1624, 0.9788, 0.6154], ["O", 0.9559, 0.5888, 0.8203], ["O", 0.1389, 0.5683, 0.6974], ["O", 0.6564, 0.9725, 0.9104]]}, "definitions": "The barrier for holes is the channel's valence edge less the insulator's, and that for electrons is the insulator's conduction edge less the channel's. By our own rule, the glass's valence edge passes over one filled level for every 20 anions, which in oxides usually puts it 0.2 to 0.7 eV under the highest, and with nitrogen can put it further. Its conduction edge passes over up to as many empty levels that are spread over fewer than ten atoms.", "run_times": ["r²SCAN and HSE06 on the channel's crystal (4 atoms): 11 s on 16 vCPUs (Intel Xeon).", "melt, quench and vibrations of the glass with PET-MAD, 6 runs (137 atoms): 2,970 to 6,340 s each on 4 vCPUs (AMD EPYC).", "r²SCAN relaxation of the glass in the DFT code, 6 runs (137 atoms): 300 to 869 s each on 16 vCPUs (Intel Xeon).", "levels of the glass in the DFT code, once with HSE06 and twice with dielectric-dependent PBE0, 6 runs (137 atoms): 834 to 1,335 s each on 16 vCPUs (Intel Xeon).", "melt and quench of the insulator on the channel with PET-MAD, 10 runs (329 atoms): 1,541 to 2,357 s each on 16 vCPUs (AMD EPYC).", "r²SCAN relaxation of the stack in the DFT code, 10 runs (419 atoms): 474 to 959 s each on 16 vCPUs (Intel Xeon)."]}